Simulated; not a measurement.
{"formula": "Sr2Mg2Zn", "space_group": "C2/c", "property": "relaxed structure and formation energy", "method": {"name": "r²SCAN", "program": "dft", "known_error": "On alloys and other crystals with few anions or none in our tests, it missed measured formation enthalpies by 0.05 eV per atom and volumes by 1.5% on average. Its competing phases and elements may have used any of our builds. Put on one zero, their energies agreed within 0.13 meV per atom in nine of ten, but about one magnetic run in fifty ended in another state."}, "notes": ["A learned potential took the relaxation's first steps, and DFT finished it. No distortion of lower symmetry was looked for, except any that an order of spins or orbitals brings, so the crystal may be unstable against one.", "The hull is built from a list of measured and predicted phases of these elements, in the same method. Most of those were relaxed by a learned potential and then loosely by DFT, which in a few left the potential's cell as it was.", "The states at the Fermi level are averaged over about 0.1 eV.", "The formation energy is relative to fcc Sr (ferromagnetic in r²SCAN, unlike the real metal; the moments lower that metal by about 8 meV per Sr atom), hcp Mg and hcp Zn.", "Our list of phases has no other structure of this formula, so none was compared."], "values": {"formation_energy_eV_per_atom": -0.089, "energy_above_hull_meV_per_atom": 57, "cohesive_energy_eV_per_atom": 1.79, "band_gap_eV": 0.0, "states_at_fermi_level_per_eV_per_atom": 0.7, "unenhanced_sommerfeld_coefficient_mJ_per_K2_per_mol_of_atoms": 1.66, "density_g_per_cm3": 3.04, "volume_Å3_per_atom": 31.58, "magnetic_order": "none", "dimensions_of_bonding": 3, "is_polar": false, "nearest_neighbours_Å": {"Mg–Zn": 2.86, "Sr–Zn": 3.41}, "neighbours": {"Sr": "3 Zn (1 at 3.41, 1 at 3.55 and 1 at 3.88 Å), 6 Mg at 3.54 to 4.08 Å and 6 Sr at 3.96 to 4.23 Å", "Mg": "2 Zn at 2.86 and 2.93 Å, 2 Mg at 2.93 and 3.26 Å and 6 Sr at 3.54 to 4.08 Å", "Zn": "4 Mg (2 at 2.86 and 2 at 2.93 Å) and 6 Sr (2 at 3.41, 2 at 3.55 and 2 at 3.88 Å)"}, "lowest_mixture_of_other_formulas": [{"formula": "SrMg2", "space_group": "P6_3/mmc", "share_of_atoms": 0.6, "formation_energy_eV_per_atom": -0.111, "structure_is_from": "the Materials Project"}, {"formula": "SrZn", "space_group": "Pnma", "share_of_atoms": 0.4, "formation_energy_eV_per_atom": -0.201, "structure_is_from": "the Materials Project"}], "energy_above_that_mixture_meV_per_atom": 57}, "structure": {"cell": {"a": 11.757, "b": 7.173, "c": 7.921, "beta": 109.02}, "sites": [["Sr", "8f", 0.1634, 0.0845, 0.1431], ["Mg", "8f", 0.0894, 0.3843, 0.456], ["Zn", "4e", 0, 0.7126, 0.25]], "relaxed_in": "r²SCAN", "before_relaxation": {"source": "a calculated one from the Alexandria database", "space_group": "C2/c", "cell": {"a": 11.778, "b": 7.057, "c": 8.089, "beta": 108.93}, "sites": [["Sr", "8f", 0.1629, 0.088, 0.1439], ["Mg", "8f", 0.093, 0.3849, 0.4578], ["Zn", "4e", 0, 0.7125, 0.25]]}}, "notes_on_the_results": {"notes": ["No lower state came from starting with parallel or opposed spins."]}, "run_times": {"relaxation_and_ground_state": ["The learned potential PET-MAD, first guess at the structure, which DFT may not use (10 atoms): 11 s on 4 vCPUs (AMD EPYC).", "r²SCAN single point, 3 runs (10 atoms): from 13 s (100 k-points, light settings) to 34 s (30 k-points, spin-polarised) on 4 vCPUs (AMD EPYC), summing to 61 s.", "r²SCAN single point, 8 runs: from 10 s (10 atoms, 294 k-points) to 21 s (20 atoms, 72 k-points, spin-polarised, light settings) on 16 vCPUs (AMD EPYC), summing to 2.1 min.", "r²SCAN relaxation, 2 runs (10 atoms, 5 steps): 10 s (294 k-points) and 19 s (144 k-points) on 16 vCPUs.", "r²SCAN single point with band energies (10 atoms, 144 k-points, bands at 207 k-points): 12 s on 16 vCPUs (AMD EPYC).", "Together these used 49 vCPU-minutes."]}}